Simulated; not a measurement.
{"guest": "P", "face": "tetragonal MoSi₂(110)", "about": "P in place of Mo, from the face inwards. That bears on whether it gathers at the face of a growing film of MoSi2, or is buried in it. The face was cut from the crystal with a = 3.22, c = 7.87 Å, with Mo and Si outermost.", "method": "Plane-wave PAW DFT in VASP 6.6.1, with its usual datasets at 450 eV. rev-vdW-DF2 made the structures, from the proposals of the learned potential PET-MAD. RPBE, BEEF-vdW and r²SCAN+rVV10 are single points on those, with all lengths scaled to each one's own lattice. The face is an ideal one, in a small cell with no other defect, and energies are electronic unless they say otherwise. The slab is Mo18Si36, 11.4 Å thick with its lowest 18 atoms held, in a cell of 0.54 nm² by 24.9 Å. Its k-mesh is 3×3 for structures and 5×5 for energies, which are extrapolated from a Gaussian smearing of 0.2 eV, and have a dipole correction. The slab's runs have no spin, and each state was tested for a magnet from one start in rev-vdW-DF2. Against rev-vdW-DF2's, lengths are +0.5% in RPBE, +0.0% in BEEF-vdW, -0.5% in r²SCAN+rVV10. The guest is counted from PH3 less 3/2 H2, in the gas, and the atom that it replaces from solid Mo, which needn't be in equilibrium with this compound.", "search": "One Mo atom was replaced in each of 3 of its planes. At each site, PET-MAD relaxed 32 starts up to 1.5 Å off the site, and DFT the lowest one or two that stayed within 2.4 Å of it and left the other atoms on theirs. Any structure in which whole planes of the film had slid was set aside, even if lower, since these values are for the unfaulted film. The guest may be lower between the atoms, on top of the face, or where a neighbour has filled the site, none of which is sought here, and nor is any barrier.", "known_errors": ["Our check against measurements, mostly quoted ones, had only lone atoms in pure metals, with no halogen and only two on a lattice site. It added the interstitials' zero-point energies. For the deepest H's energy against the enthalpy of solution in the bulk, in 14 cases (H), rev-vdW-DF2 was off by a mean 0.11 eV (24% of their mean size), and by 21% in the changes between them, which met our mark. The first figure is 42% in RPBE, 52% in BEEF-vdW and 23% in r²SCAN+rVV10. For the face's state against the deepest, beside the enthalpy of segregation, in 15 cases (C, S, Si and H), rev-vdW-DF2 was off by a mean 0.29 eV (23% of their mean size), and by 56% in the changes between them, which missed our mark. The first figure is 25% in RPBE, 25% in BEEF-vdW and 30% in r²SCAN+rVV10. Those on a lattice site were off by 0.70 eV (50%) and 0.75 eV (79%), against measurements that we had marked beforehand as weak.", "In random samples, the differences between a case's states and tops moved by a mean 0.01 eV (1% of their mean size) and at most 0.10 eV, in 174 cases, with two more k-points each way in rev-vdW-DF2. Lone atoms' formation energies then moved by a mean 0.01 eV (1% of their mean size) and at most 0.14 eV, in 171 cases. The Bader charges' grid wasn't tested.", "Our DFT code, a second code with its own datasets, differed on the energies between states and tops by a mean 0.02 eV (1% of their mean size) and at most 0.14 eV, in 122 cases, and in r²SCAN+rVV10 by a mean 0.02 eV (1% of their mean size) and at most 0.15 eV, in 122 cases. It didn't repeat the formation energies.", "On lattice sites, a larger slab moved those differences in rev-vdW-DF2 by a mean 0.11 eV (13% of their mean size) and at most 0.53 eV, in 18 cases, and the formation energies by a mean 0.09 eV (5% of their mean size) and at most 0.59 eV, in 20 cases.", "Between the atoms, a larger slab moved those differences in rev-vdW-DF2 by a mean 0.08 eV (4% of their mean size) and at most 0.37 eV, in 9 cases, and the formation energies by a mean 0.05 eV (4% of their mean size) and at most 0.20 eV, in 9 cases.", "With three times the starts, on the same potential, 1 of 119 states and 1 of 15 tops were new or over 0.05 eV lower."], "sites": [{"site_under_the_outermost_atoms_Å": 0.1, "the_guest_lies": "beside or over the vacancy, rather than in it", "formation_energy_eV": {"rev-vdW-DF2": 0.73, "RPBE": 1.27, "BEEF-vdW": 1.02, "r²SCAN+rVV10": 1.14, "range": "0.54 eV, 52% of their mean size", "signs": "agree"}, "energy_over_that_at_4.6_Å_eV": {"rev-vdW-DF2": -3.42, "RPBE": -3.45, "BEEF-vdW": -3.55, "r²SCAN+rVV10": -3.89, "range": "0.47 eV, 13% of their mean size", "signs": "agree"}, "in_rev-vdW-DF2": {"move_off_the_site_Å": 1.73, "height_over_the_clean_face's_outermost_atoms_Å": 1.22, "nearest_neighbours_Å": {"Si": [2.18, 2.44, 2.44]}, "bader_charge_e": -0.93, "largest_move_of_a_film_atom_Å": 0.48, "it_and_its_neighbours_Å": "P 0.00 0.00 1.22; Si 0.98 -1.69 0.24; Si 1.87 0.99 0.00; Si -1.80 -1.12 0.00"}}, {"site_under_the_outermost_atoms_Å": 2.3, "the_guest_lies": "beside or over the vacancy, rather than in it", "formation_energy_eV": {"rev-vdW-DF2": 3.08, "RPBE": 3.69, "BEEF-vdW": 3.57, "r²SCAN+rVV10": 3.92, "range": "0.84 eV, 24% of their mean size", "signs": "agree"}, "energy_over_that_at_4.6_Å_eV": {"rev-vdW-DF2": -1.07, "RPBE": -1.02, "BEEF-vdW": -1.0, "r²SCAN+rVV10": -1.11, "range": "0.11 eV, 10% of their mean size", "signs": "agree"}, "in_rev-vdW-DF2": {"move_off_the_site_Å": 1.18, "height_over_the_clean_face's_outermost_atoms_Å": -1.23, "nearest_neighbours_Å": {"Si": [2.28, 2.45, 2.49, 2.76, 2.76], "Mo": [2.51, 2.51]}, "bader_charge_e": -0.88, "largest_move_of_a_film_atom_Å": 0.84, "it_and_its_neighbours_Å": "P 0.00 0.00 -1.23; Si 0.54 -0.93 0.79; Si 1.13 -1.96 -2.18; Si -0.91 1.58 0.46; Mo -2.15 -0.74 -0.16; Mo 1.72 1.49 -0.16; Si -1.65 -1.93 -2.31; Si 2.50 0.46 -2.31"}}, {"site_under_the_outermost_atoms_Å": 4.6, "the_guest_lies": "beside or over the vacancy, rather than in it", "formation_energy_eV": {"rev-vdW-DF2": 4.15, "RPBE": 4.72, "BEEF-vdW": 4.57, "r²SCAN+rVV10": 5.03, "range": "0.88 eV, 19% of their mean size", "signs": "agree"}, "in_rev-vdW-DF2": {"move_off_the_site_Å": 0.81, "height_over_the_clean_face's_outermost_atoms_Å": -3.86, "nearest_neighbours_Å": {"Si": [2.26, 2.44, 2.51, 2.67, 2.67], "Mo": [2.72, 2.72]}, "bader_charge_e": -0.95, "largest_move_of_a_film_atom_Å": 0.43, "it_and_its_neighbours_Å": "P 0.00 0.00 -3.86; Si 0.57 -0.99 -1.92; Si 1.18 -2.05 -4.44; Si -0.84 1.45 -1.99; Si 2.54 0.38 -4.58; Si -1.60 -2.01 -4.58; Mo 1.76 1.39 -2.32; Mo -2.08 -0.83 -2.32"}}], "doubts": ["Some of these results are doubtful; see the notes after them."], "notes_on_the_results": {"doubts": ["The state at 0.1 Å isn't the lowest that was found. A structure with the guest over 2.4 Å from the site lies 0.78 eV lower, in rev-vdW-DF2 on the structures' mesh, and such structures weren't sought for themselves.", "The state at 2.3 Å isn't the lowest that was found. A structure with one of the film's atoms moved by over 1.5 Å lies 0.37 eV lower, in rev-vdW-DF2 on the structures' mesh, and such structures weren't sought for themselves."]}, "run_times": ["rev-vdW-DF2 single points on a crystal at several volumes in VASP, 2 runs (1 to 3 atoms): 353 to 444 s each on 16 vCPUs (AMD EPYC).", "RPBE single points on a crystal at several volumes in VASP, 2 runs (1 to 3 atoms): 25 to 72 s each on 16 vCPUs (AMD EPYC).", "BEEF-vdW single points on a crystal at several volumes in VASP, 2 runs (1 to 3 atoms): 420 to 454 s each on 16 vCPUs (AMD EPYC).", "r²SCAN+rVV10 single points on a crystal at several volumes in VASP, 2 runs (1 to 3 atoms): 94 to 568 s each on 16 vCPUs (AMD EPYC).", "a search with the learned potential PET-MAD, 4 runs (54 atoms): 30 to 60 s each on 16 vCPUs (AMD EPYC, Intel Xeon).", "rev-vdW-DF2 relaxation of a slab in VASP, with the learned potential PET-MAD choosing the steps, 9 runs (54 atoms): 353 to 1,090 s each on 16 vCPUs (AMD EPYC, Intel Xeon).", "rev-vdW-DF2 single point on a slab in VASP, with Bader's charges by critic2, 4 runs (54 atoms): 416 to 578 s each on 16 vCPUs (AMD EPYC, Intel Xeon).", "RPBE, BEEF-vdW and r²SCAN+rVV10 single points on a slab in VASP, 4 runs (54 atoms): 1,925 to 2,632 s each on 16 vCPUs (AMD EPYC, Intel Xeon).", "rev-vdW-DF2 test for spin in VASP, 4 runs (54 atoms): 950 to 5,278 s each on 16 vCPUs (AMD EPYC, Intel Xeon).", "rev-vdW-DF2 relaxation of a molecule, and its single points in four functionals, in VASP, 2 runs (2 to 4 atoms): 132 to 197 s each on 16 vCPUs (AMD EPYC)."]}